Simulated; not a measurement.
{"formula": "Ba5Y8Zn4O21", "space_group": "I4/m", "property": "phonon spectrum", "method": {"name": "harmonic phonons by finite displacements in r²SCAN", "program": "The DFT code for the forces and phonopy 4.13 for the interpolation, with our own scripts for the force constants and sums", "known_error": "In our tests of r²SCAN on insulators without moments, the highest optical frequency at Γ, without any longitudinal shift, was typically 1.3% from the measured one (91 crystals) and the entropy at 298 K 1.2% (62), with nine in ten within about 6 and 4%, but one soft polar mode was 30% too low."}, "notes": ["The force constants are from frozen waves at 4 distinct wavevectors, on a superlattice that is at least 11 Å across.", "The LO–TO splitting is from Born charges and ε∞ found by perturbation theory with r²SCAN.", "The optical frequencies at Γ are without the shift of the longitudinal modes.", "The sums over the modes are given whether or not the crystal survives to each temperature, and leave out anharmonicity and thermal expansion.", "An instability between the calculated wavevectors could be missed, as could a weak one to a uniform strain.", "The Debye temperature is that of a Debye spectrum with the same mean frequency, and can lie far from the usual one, which rests on the sound waves.", "The dispersion's lines are in the reciprocal axes of the conventional cell, and run from Γ up to the wave that doubles the primitive cell. A point with * is interpolated, which is least sure for the lowest branches, and can make a real mode imaginary. At ζ = 0 the longitudinal modes have their shift for that direction. Only the lowest and the highest modes are listed, and … stands for the rest.", "Wavevectors q are in the reciprocal axes of the conventional cell. After ≡ comes the shortest equivalent one.", "The remaining notes are on the crystal's structure and ground state.", "The gap in r²SCAN is typically 20 to 30% too narrow, by our tests."], "values": {"has_imaginary_modes": false, "highest_frequency_cm-1": 607, "optical_frequencies_at_gamma_cm-1": [70, 79, 79, 80, 84, 85, 85, 88, 93, 95, 95, 100, 103, 103, 117, 119, 119, 124, 130, 139, 140, 141, 141, 146, 151, 151, 151, 156, 161, 162, 162, 163, 175, 179, 179, 179, 187, 187, 193, 203, 203, 208, 208, 212, 216, 219, 220, 220, 225, 232, 234, 236, 239, 239, 251, 251, 262, 262, 262, 272, 278, 285, 285, 288, 293, 293, 295, 296, 298, 298, 310, 310, 316, 325, 328, 328, 342, 348, 348, 348, 350, 364, 365, 365, 387, 399, 399, 418, 429, 429, 431, 432, 459, 465, 465, 465, 468, 470, 470, 491, 493, 513, 513, 539, 563, 572, 572, 577, 593, 598, 598], "highest_longitudinal_frequency_at_gamma_cm-1": 599, "frequencies_at_zone_boundary_cm-1": {"q = (1/2, 1/2, 0)": [41, 48, 52, 59, 75, 79, 81, 86, 90, 90, 94, 94, 96, 97, 101, 102, 107, 108, 113, 119, 123, 124, 127, 136, 141, 141, 142, 150, 151, 156, 157, 160, 162, 164, 170, 170, 174, 174, 179, 181, 183, 194, 201, 203, 204, 210, 215, 218, 219, 223, 230, 230, 233, 237, 238, 239, 242, 242, 255, 260, 262, 269, 274, 277, 282, 283, 283, 293, 294, 295, 301, 303, 305, 305, 311, 328, 332, 339, 340, 342, 348, 355, 356, 361, 364, 364, 386, 386, 401, 411, 424, 432, 432, 434, 447, 458, 464, 469, 470, 470, 472, 490, 494, 501, 532, 538, 547, 563, 569, 574, 585, 589, 600, 600], "q = (0, 0, 1) ≡ (1, 0, 0)": [61, 61, 64, 64, 64, 67, 68, 71, 88, 91, 91, 93, 99, 99, 101, 101, 104, 106, 122, 127, 130, 130, 131, 134, 139, 142, 150, 150, 152, 154, 154, 163, 167, 167, 167, 170, 171, 171, 174, 176, 188, 188, 188, 207, 207, 210, 211, 213, 213, 225, 225, 228, 231, 235, 239, 242, 242, 243, 258, 258, 265, 265, 275, 276, 280, 282, 284, 292, 295, 300, 300, 300, 303, 303, 320, 328, 328, 337, 337, 348, 352, 352, 360, 360, 363, 369, 381, 384, 415, 415, 415, 428, 431, 431, 453, 453, 456, 468, 468, 468, 470, 491, 501, 508, 534, 534, 553, 567, 567, 574, 586, 591, 591, 607], "q = (1/2, 0, 1/2)": [67, 68, 75, 76, 78, 84, 85, 86, 87, 88, 91, 95, 105, 106, 108, 110, 114, 117, 121, 123, 130, 134, 143, 145, 150, 150, 151, 156, 157, 158, 163, 168, 170, 171, 176, 181, 185, 189, 193, 199, 201, 203, 210, 211, 217, 219, 223, 227, 232, 235, 236, 241, 241, 244, 247, 247, 258, 259, 261, 266, 271, 274, 277, 280, 286, 288, 292, 300, 303, 311, 314, 319, 325, 338, 348, 351, 353, 362, 366, 368, 374, 378, 384, 387, 388, 391, 401, 403, 406, 409, 416, 419, 421, 428, 436, 446, 448, 452, 472, 476, 484, 484, 496, 520, 525, 530, 531, 551, 555, 562, 566, 571, 576, 590]}, "dispersion_cm-1": {"(ζ, 0, 0)": {"ζ = 0": [0, 0, 0, 70, 79, 79, 80, 84, 85, 87, 88, 93, 95, 96, 100, 103, 107, 117, "…", 577, 583, 593, 598, 599], "ζ = 1/2*": [32, 37, 66, 69, 70, 71, 75, 85, 87, 87, 93, 94, 95, 97, 97, "…", 572, 586, 590, 595, 604], "ζ = 1": [61, 61, 64, 64, 64, 67, 68, 71, 88, 91, 91, 93, 99, 99, 101, 101, 104, 106, 122, 127, "…", 567, 567, 574, 586, 591, 591, 607]}, "(ζ, ζ, 0)": {"ζ = 0": [0, 0, 0, 70, 79, 79, 80, 84, 85, 87, 88, 93, 95, 96, 100, 103, 107, 117, "…", 577, 583, 593, 598, 599], "ζ = 1/4*": [22, 30, 50, 64, 69, 79, 80, 85, 86, 88, 91, 93, 96, 98, 99, "…", 575, 585, 590, 599, 600], "ζ = 1/2": [41, 48, 52, 59, 75, 79, 81, 86, 90, 90, 93, 94, 97, 97, 101, "…", 574, 585, 589, 600, 600]}, "(0, 0, ζ)": {"ζ = 0": [0, 0, 0, 70, 79, 79, 80, 85, 85, 87, 88, 93, 95, 95, 100, 103, 103, 119, 119, 124, 124, 130, "…", 567, 572, 572, 577, 593, 598, 598], "ζ = 1/2*": [67, 67, 74, 77, 77, 79, 86, 86, 86, 86, 95, 95, 104, 108, 109, 109, 112, 116, 118, 129, 132, 132, "…", 551, 555, 561, 561, 575, 575, 590], "ζ = 1": [61, 61, 64, 64, 64, 67, 68, 71, 88, 91, 91, 93, 99, 99, 101, 101, 104, 106, 122, 127, "…", 567, 567, 574, 586, 591, 591, 607]}}, "density_of_states": {"bin_width_cm-1": 40, "percent_of_modes": [0, 5, 11, 11, 9, 11, 9, 9, 6, 6, 5, 6, 3, 4, 5, 0]}, "mean_frequency_cm-1": 277, "mean_frequency_by_element_cm-1": {"Ba": 102, "Y": 198, "Zn": 193, "O": 366}, "debye_temperature_of_the_mean_frequency_K": 532, "widest_gap_cm-1": 0, "zero_point_energy_meV_per_atom": 51.6, "vibrational_free_energy_meV_per_atom": {"50 K": 51, "100 K": 49, "200 K": 38, "298 K": 17, "600 K": -85, "1000 K": -278}, "vibrational_entropy_J_per_K_mol_atoms": {"50 K": 1.7, "100 K": 6.4, "200 K": 16.1, "298 K": 23.9, "600 K": 39.8, "1000 K": 52.1}, "isochoric_heat_capacity_J_per_K_mol_atoms": {"50 K": 3.9, "100 K": 10.1, "200 K": 17.8, "298 K": 21.0, "600 K": 23.8, "1000 K": 24.5}, "isochoric_specific_heat_at_298_K_J_per_g_K": 0.4, "mean_on_site_force_constant_N_per_m": {"Ba": 100, "Y": 243, "Zn": 172, "O": 141}, "rms_displacement_along_one_axis_at_298_K_Å": {"Ba": 0.084, "Y": 0.064, "Zn": 0.074, "O": 0.085}, "rms_displacement_along_one_axis_at_0_K_Å": {"Ba": 0.037, "Y": 0.034, "Zn": 0.04, "O": 0.059}, "rms_displacement_by_axis_at_298_K_Å": {"Ba": {"c": 0.082, "perpendicular to c": 0.085}, "Y": {"c": 0.064, "perpendicular to c": 0.064}, "Zn": {"c": 0.075, "perpendicular to c": 0.073}, "O": {"c": 0.085, "perpendicular to c": 0.085}}}, "structure": {"cell": {"a": 13.761, "c": 5.707}, "sites": [["Ba", "2a", 0, 0, 0], ["Ba", "8h", 0.1391, 0.4652, 0], ["Y", "8h", 0.1674, 0.7523, 0], ["Y", "8h", 0.3573, 0.5883, 0], ["Zn", "8h", 0.0408, 0.2511, 0], ["O", "2b", 0, 0, 0.5], ["O", "8h", 0.0367, 0.6283, 0], ["O", "16i", 0.0475, 0.8219, 0.2489], ["O", "16i", 0.1474, 0.2584, 0.2468]], "relaxed_in": "r²SCAN", "starting_structure": "a calculated one from the Materials Project"}, "ground_state": {"method": "r²SCAN", "program": "dft", "energy_above_hull_meV_per_atom": 0, "magnetic_order": "none"}, "notes_on_the_results": {"notes": ["The zone's boundary is listed only where a wave doubles the cell. The softest mode there has 41% of its kinetic energy on Y, 26% on Ba, 20% on O and 14% on Zn, and moves the atoms mostly along c.", "The spectrum has no gap wider than 6 cm⁻¹."]}, "run_times": {"this_property": ["r²SCAN single point (38 atoms, 24 k-points): 27 s on 4 vCPUs (AMD EPYC).", "r²SCAN single point, 147 runs: from 13 s (38 atoms, 24 k-points) to 99 s (76 atoms, 12 k-points) on 16 vCPUs, summing to 66 min.", "r²SCAN DFPT permittivity and Born charges with their ground state (38 atoms, 24 k-points, further k-points of its own for the field's response): 43 s on 16 vCPUs (AMD EPYC).", "phonopy, phonon spectrum and thermal properties from given force constants (38 atoms): 14 s on 4 vCPUs (AMD EPYC).", "phonopy, phonon density of states from given force constants (38 atoms): 7 s on 4 vCPUs (AMD EPYC).", "phonopy, phonon dispersion from given force constants (38 atoms): 2 s on 4 vCPUs (AMD EPYC).", "Together these used 18 vCPU-hours."]}}